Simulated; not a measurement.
{"formula": "ZrO2", "space_group": "P4_2/nmc", "property": "point defect", "of": {"defect": "interstitial Cl"}, "method": {"name": "DD-RSH-CAM supercell at one k-point, with the atoms relaxed from where r²SCAN left them after a search in PBEsol, and corrected for its size", "program": "VASP 6.6.1, with our DFT code for the band gap and the permittivities, and pydefect 0.10.1 for the correction", "known_error": "This sort of defect wasn't checked systematically, but donors' levels deeper than 0.1 eV were 0.4 eV from measured ones on average, and anion vacancies' 0.2 eV; those tests had no relaxation in the hybrid. This method failed a later check on impurities of many sorts, though it would have passed without the cases in Ge. It missed 6 of 24 measured levels, and we allowed at most a fifth. With each missed one put at a band edge, it was off by 19% of the gap on average, and a guess of mid-gap by 28%. That leaves out 82 more, which it hadn't settled or hadn't been run for. Of the 17 in hosts other than Ge it missed 3, and was off by 14%, against that guess's 25%."}, "notes": ["Charges from +7 to −1 were calculated, in a supercell of 60 atoms whose images lie 9.6 Å apart. There, at one mean-value k-point, away from Γ, VASP relaxed 30 defect structures with PBEsol, and then, with r²SCAN, the best at each charge that the defect held. A relaxation stops, often at its first step in the second functional, once it is predicted to gain under 4 meV more in the first or 8 meV in the second, and that gain is counted. One that runs out of steps may have up to 50 meV left. The size correction (after Kumagai and Oba) uses a static permittivity of 18 to 75 by axis.", "Each charge's spin was chosen at a k-point that splits degenerate levels, and in PBEsol unless another came close there, so a higher one may be the true one. Only its likeliest places were calculated, so a lower one may have been missed. Only the nearest neighbours are listed, so longer bonds may be left out.", "The remaining notes are on the crystal's structure and ground state.", "The gap in r²SCAN is typically 20 to 30% too narrow, by our tests."], "values": {"stable_charges": null, "transition_levels": null}, "structure": {"origin_choice": 2, "cell": {"a": 3.601, "c": 5.228}, "sites": [["Zr", "2a", 0.75, 0.25, 0.75], ["O", "4d", 0.25, 0.25, 0.0532]], "relaxed_in": "r²SCAN", "starting_structure": "a calculated one from the Materials Project"}, "ground_state": {"method": "r²SCAN", "program": "our DFT code", "energy_above_hull_meV_per_atom": 27, "magnetic_order": "none"}, "notes_on_the_results": {"notes": ["The defect's levels aren't settled, since at a charge of +5 and +4 the whole cell rearranged. Started from the same rearrangement, the perfect supercell gains nothing that matters in PBEsol, so the rearrangement is the defect's own, and reaches too far for this cell. The study goes on without counting those runs of the defect, so none of the numbers below is settled.", "VASP then relaxed the perfect cell and eleven of the defect's structures in DD-RSH-CAM, on the same lattice. The perfect cell's atoms moved by up to 0.02 Å, which gained 0.04 eV, and the defect's structures were given the same moves beforehand. The valence-band top is the perfect cell's highest level, moved by r²SCAN's step from its k-point to the true top. The gap of 6.66 eV is DD-RSH-CAM's by our DFT code on r²SCAN's structure, plus the 0.04 eV by which relaxing widened it at the cell's k-point. DD-RSH-CAM's share of exact exchange falls from 100% at short range to 20% at long range, which is the inverse of the crystal's electronic permittivity, and is half way between at 0.3 Å. Where a band edge is made of d levels whose shell isn't full, DD-RSH-CAM's gap can be far too wide: by 1 to 3 eV in the monoxides from MnO to NiO (Liu et al., 2020, J. Phys.: Condens. Matter 32, 015502). In our tests it is 0.7 eV too wide in TiO₂, whose shell is empty, and in LiCoO₂, whose cobalt has no moment, it is 6.5 eV where HSE06 gives 4.2.", "As the Fermi level rises through the gap, the defect's charge goes from +7 to +1, then −1. (+7/+1) lies 1.90 eV above the valence-band top and 4.76 eV below the conduction-band bottom. It takes more than one electron at once (negative U), and there the charge +6 lies 0.63 eV higher, +5 lies 0.40 eV higher, +4 lies 0.80 eV higher, +3 lies 0.04 eV higher and +2 lies 0.71 eV higher. (+1/−1) lies 3.14 eV above the valence-band top and 3.52 eV below the conduction-band bottom. It takes more than one electron at once (negative U), and there the charge 0 lies 0.13 eV higher.", "Counting from the valence-band top, the study from r²SCAN's energies, in HSE06's gap of 5.7 eV, has (+7/+1) at 1.20 eV; (+1/−1) at 2.48 eV. That puts (+7/+1) 4.50 eV and (+1/−1) 3.22 eV below HSE06's conduction-band bottom.", "At a charge of −1, it has 8 O at 2.48 to 2.52 Å and 6 Zr at 2.59 to 2.77 Å. At a charge of +1, it has 2 O at 1.76 Å. At a charge of +7, it has 4 O at 1.52 to 1.75 Å, and 2 O atoms have moved 1.2 to 1.4 Å off their sites.", "The defect's own relaxation in DD-RSH-CAM gained 0.29 eV at +7, 0.46 eV at +6, 0.25 eV at +5, 0.66 eV at +4, 0.19 eV at +3, 0.48 eV at +2, 0.11 eV at +1, 0.08 eV at 0 and 0.05 eV at −1.", "At a charge of 0 the defect can capture an electron from the conduction-band bottom, which frees 3.65 eV. Its luminescence isn't settled, since its levels aren't, so these numbers are only for information. The atoms then move, by 9.8 amu^½ Å in mass-weighted distance, and give 0.99 eV to phonons, so the emission peaks at 2.66 eV. Of that relaxation, 0.34 eV is the correction for the cell's size, mostly for the ions' polarisation beyond it. The motion and its forces are only those within the cell. By the forces that set off that motion, the phonons' mean energy is 70 meV, and so the Huang–Rhys factor is 14. That makes the band 0.62 eV wide at half its height in the cold, and 0.66 eV at 300 K. The two states' parabolas cross 1.8 eV up, which is the classical barrier to capture without light. Any error in DD-RSH-CAM's gap passes into these energies. This capture is at the level (0/−1), 3.01 eV above the valence-band top and 3.65 eV below the conduction-band bottom. That isn't among the levels above, since the state at a charge of 0 misses being stable by 0.13 eV where it comes nearest. In that state, with one unpaired electron and 69% of the atoms' spin on one O, it has 3 O at 2.14 to 2.53 Å and 3 Zr at 2.47 to 2.53 Å, and one O atom has moved 1.2 Å away from it.", "At a charge of +7, +5 and +4 at least one starting structure didn't settle, or rearranged the whole cell, and is left out. At a charge of +7 the correction for the cell's size is 3.9 eV. It takes the charge as a point, and hasn't been tested here at so high a charge, so what rests on that state is less sure than usual.", "These further numbers aren't settled. States at a charge of +5 and +4 aren't counted, since the whole cell rearranged before the hybrid's own relaxation. If they are counted, then by DD-RSH-CAM's own states, at +7, +6, +5, +4, +3, +2, +1, 0 and −1, (+7/+5) lies 1.89 eV above the valence-band top, (+5/+1) lies 1.90 eV above the valence-band top and the uncounted state at a charge of +4 misses being stable by 0.80 eV.", "No functional gave this defect settled charges or levels, so there are none to compare.", "Across a series of dopants between the atoms in this crystal, r²SCAN, HSE06 and DD-RSH-CAM mostly agree on the trend of the levels that all three give as values. Among 11 dopants, 33 pairs of those levels have the same charges and lie at least 5% of the gap apart in some functional, and all three put 28 of these pairs in the same order. That leaves out any level that one of them doesn't settle, on which they may agree less. On whether a dopant can turn positive, negative, both or neither anywhere in the gap, they agree for 10 of the 11 whose stable charges all three give.", "The remaining notes are on the crystal's structure and ground state.", "The crystal lies 27 meV per atom above another structure of this formula, a measured one (COD 2300296) in space group P2_1/c."]}, "run_times": {"this_property": ["Our DFT code, r²SCAN DFPT permittivity and Born charges with their ground state (6 atoms, 150 k-points, further k-points of its own for the field's response): 7 s on 4 vCPUs (AMD EPYC).", "Our DFT code, RPA@r²SCAN dielectric matrix at one q-point with its ground state (6 atoms, 8 k-points, 609 empty bands, 150 eV screening cutoff): 5 s on 4 vCPUs (AMD EPYC).", "Our DFT code, DD-RSH-CAM single point (6 atoms, 72 k-points): 10 s on 16 vCPUs (AMD EPYC).", "Our DFT code, DD-RSH-CAM's screened stand-in single point with band energies (6 atoms, 72 k-points, bands at 4 k-points): 15 s on 16 vCPUs (AMD EPYC).", "Our DFT code, r²SCAN single point (6 atoms, 150 k-points): 6 s on 4 vCPUs (Intel Xeon).", "Our DFT code, HSE06 single point with band energies (6 atoms, 72 k-points, bands at 4 k-points): 11 s on 16 vCPUs (AMD EPYC).", "Our DFT code, r²SCAN single point with band energies (6 atoms, 256 k-points, bands at 4 k-points): 9 s on 4 vCPUs (Intel Xeon).", "Our DFT code, r²SCAN DFPT Γ-point phonons, permittivity and Born charges with their ground state (6 atoms, 150 k-points, further k-points of its own for the field's response): 19 s on 4 vCPUs (AMD EPYC).", "pydefect, finite-size charge corrections, 50 runs: 2 to 4 s each on 4 vCPUs (AMD EPYC), summing to 1.9 min.", "Its runs, timed or not, include those on the perfect crystal, and the semilocal search for the defect's structures."]}}